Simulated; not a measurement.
{"formula": "YbCu4Ag", "space_group": "F-43m", "property": "relaxed structure and formation energy", "method": {"name": "r²SCAN", "program": "our DFT code", "known_error": "On alloys and other crystals with few anions or none in our tests, it missed measured formation enthalpies by 0.05 eV per atom and volumes by 1.5% on average."}, "notes": ["A learned potential took the relaxation's first steps, and DFT finished it. No distortion of lower symmetry was looked for, except any that an order of spins or orbitals brings, so the crystal may be unstable against one.", "The values with spin–orbit coupling rest on a further run, with no atom moved. All the others leave it out. In our tests on six compounds, our DFT code and VASP differed by 0.01 eV per atom on average in the coupling's effect on the formation energy.", "The hull is built from a list of measured and predicted phases of these elements, in the same method. Most of those were relaxed by a learned potential and then loosely by DFT, which in a few left the potential's cell as it was.", "In our tests the cohesive energies of 22 transition metals missed by 0.4 eV per atom on average, and a compound carries its elements' errors in proportion.", "The states at the Fermi level are averaged over about 0.1 eV.", "The formation energy is relative to fcc Yb, fcc Cu and fcc Ag.", "Our list of phases has no other structure of this formula, so none was compared.", "r²SCAN binds trivalent Yb too weakly, by about 0.6 eV for each Yb atom beyond its usual error, and divalent YbCl₂ by 0.4, in our tests against measurement. It also puts Yb's filled 4f levels too high, which narrows the gap of a compound of divalent Yb or closes it."], "caution": "Some of these results are doubtful; see the notes after them.", "structure": {"cell": {"a": 7.068}, "sites": [["Yb", "4a", 0, 0, 0], ["Cu", "16e", 0.6241, 0.6241, 0.6241], ["Ag", "4c", 0.25, 0.25, 0.25]], "relaxed_in": "r²SCAN", "before_relaxation": {"source": "a calculated one from the Materials Project", "space_group": "F-43m", "cell": {"a": 7.094}, "sites": [["Yb", "4a", 0, 0, 0], ["Cu", "16e", 0.6245, 0.6245, 0.6245], ["Ag", "4c", 0.25, 0.25, 0.25]]}}, "values": {"formation_energy_eV_per_atom": -0.181, "energy_above_hull_meV_per_atom": 0, "cohesive_energy_eV_per_atom": 3.59, "band_gap_eV": 0.0, "states_at_fermi_level_per_eV_per_atom": 0.71, "unenhanced_sommerfeld_coefficient_mJ_per_K2_per_mol_of_atoms": 1.67, "density_g_per_cm3": 10.07, "volume_Å3_per_atom": 14.71, "magnetic_order": "none", "formation_energy_with_spin_orbit_eV_per_atom": -0.194, "band_gap_with_spin_orbit_eV": 0.0, "states_at_fermi_level_with_spin_orbit_per_eV_per_atom": 1.09, "dimensions_of_bonding": 3, "is_polar": false, "nearest_neighbours_Å": {"Cu–Cu": 2.48, "Cu–Ag": 2.93, "Yb–Cu": 2.93}, "neighbours": {"Yb": "12 Cu at 2.93 Å and 4 Ag at 3.06 Å", "Cu": "6 Cu (3 at 2.48 and 3 at 2.52 Å), 3 Ag at 2.93 Å and 3 Yb at 2.93 Å [icosahedron]", "Ag": "12 Cu at 2.93 Å and 4 Yb at 3.06 Å"}, "lowest_mixture_of_other_formulas": [{"formula": "YbCu5", "space_group": "P6/mmm", "share_of_atoms": 0.714, "formation_energy_eV_per_atom": -0.168, "structure_is_from": "the Materials Project"}, {"formula": "Yb2Ag7", "space_group": "Cmcm", "share_of_atoms": 0.214, "formation_energy_eV_per_atom": -0.233, "structure_is_from": "the Materials Project"}, {"formula": "Cu", "share_of_atoms": 0.071}], "energy_above_that_mixture_meV_per_atom": -11}, "measured": ["Measurements find no magnetic order, down to 0.45 K, from the heat capacity, on a polycrystal (Rossel et al., Physical Review B, 1987).", "The measured Sommerfeld coefficient is 245 mJ/K² per mole of formula units, from 0.45 to 16 K, from the heat capacity, on a polycrystal (Rossel et al., Physical Review B, 1987).", "Measured: Sommerfeld coefficient 35 mJ/(K²·mol of atoms)."], "notes_on_the_results": {"notes": ["The relaxed crystal is itself among the listed phases, one from the Materials Project, and the Materials Project or the COD lists a sample in its space group.", "No lower state came from starting with parallel or opposed spins.", "Spin–orbit coupling's change in the states at the Fermi level is so large that it may come from a sharp peak in the density of states, and is then unreliable."]}, "run_times": {"relaxation_and_ground_state": ["Our DFT code, r²SCAN single point, 10 runs: from 6 s (6 atoms, 7×7×7 k-mesh, light settings) to 1.9 min (12 atoms, 216 k-points, spin-polarised, light settings) on 4 vCPUs (AMD EPYC), summing to 5.4 min.", "Our DFT code, r²SCAN relaxation (6 atoms, 432 k-points, 5 steps): 31 s on 4 vCPUs (AMD EPYC).", "Our DFT code, r²SCAN single point with band energies (6 atoms, 8×8×8 k-mesh, bands at 96 k-points): 23 s on 4 vCPUs (AMD EPYC).", "Our DFT code, r²SCAN single point with density of states (6 atoms, 6×6×6 k-mesh, 12×12×12 k-mesh for the density of states): 11 s on 4 vCPUs (AMD EPYC).", "Our DFT code, r²SCAN+SOC single point with density of states (6 atoms, 6×6×6 k-mesh, 12×12×12 k-mesh for the density of states): 27 s on 16 vCPUs (AMD EPYC).", "Together these used 33 vCPU-minutes."]}}